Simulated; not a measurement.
{"formula": "La2Be2O5", "space_group": "C2/c", "property": "lattice thermal conductivity", "of": {"temperature_K": 300}, "method": {"name": "the phonons' Boltzmann equation with three-phonon, four-phonon and isotope scattering, and wave-like tunnelling between branches, on forces from r²SCAN", "program": "The DFT code, phono3py 4.13 and FourPhonon 1.3, with our own scripts for the force constants", "known_error": "In our test of r²SCAN near 300 K on 44 crystals that are bonded in three dimensions, it lay typically 13% above single crystals' measured values and 50% above polycrystals', and one in ten was off by a factor of 2."}, "notes": ["The crystal is taken as perfectly ordered, and any mixing of its elements on one kind of site, as in a solid solution, would usually lower the conductivity, and greatly if their masses differ widely.", "The conductivity is a mean over directions, for the perfect lattice as it is at 0 K, whether or not that survives to this temperature.", "The force constants were fitted to the forces in 78 randomly displaced supercells, with Born charges found by perturbation theory with r²SCAN.", "The strongest bonds set the cubic forces' share, which says little of a loosely held atom.", "The carriers' medians are weighted by the heat that each mode carries, and that of the free path needn't be the product of the other two. These medians follow whichever modes still carry the heat, so more scattering can raise them.", "Branches are counted from the lowest at each wavevector.", "The phonons' mesh has 490 wavevectors, and a listed mode's share of the heat is that of all its equivalent wavevectors together. The modes nearest Γ also stand for the longer waves that the mesh misses, so their shares, and those of the lowest frequencies, depend on the mesh. The four-phonon rates are sampled at random, so the lifetime and share of a mode that is scattered mostly that way can be far off.", "Tunnelling between branches is in the conductivity, and is left out of the shares of the heat and of the medians.", "An element's sites are numbered in the order in which the structure lists them.", "Wavevectors q are in the reciprocal axes of the conventional cell.", "The remaining notes are on the crystal's structure and ground state.", "The gap in r²SCAN is typically 20 to 30% too narrow, by our tests."], "values": {"conductivity_W_per_m_K": 2.7, "conductivity_by_axis_W_per_m_K": {"a": 3.0, "b": 2.4, "c": 2.8}, "isotopically_pure_conductivity_W_per_m_K": 2.7, "conductivity_in_100_nm_grains_W_per_m_K": 2.5, "conductivity_by_axis_within_one_100_nm_grain_W_per_m_K": {"a": 2.6, "b": 2.2, "c": 2.6}, "frequency_below_which_heat_is_carried_in_100_nm_grains_cm-1": {"50%": 125, "90%": 509}, "percent_of_heat_by_the_lowest_three_branches_in_100_nm_grains": 34, "lattice_thermal_diffusivity_mm2_per_s": 1.1, "isochoric_heat_capacity_MJ_per_m3_K": 2.59, "heat_carriers": {"median_free_path_nm": 2.8, "median_speed_km_per_s": 2.3, "median_lifetime_ps": 1.6, "percent_of_heat_capacity_that_carries_half_the_heat": 5.5}, "frequency_below_which_heat_is_carried_cm-1": {"50%": 106, "90%": 486}, "percent_of_heat_by_frequency_cm-1": {"0 to 100": 48, "100 to 200": 20, "200 to 300": 10, "300 to 400": 9, "400 to 500": 4, "500 to 600": 5, "over 600": 4}, "percent_of_heat_by_branch": {"1": 15, "2": 18, "3": 9, "4": 3, "5": 2, "6": 3, "7 to 54": 50}, "modes_that_carry_the_most_heat": [{"branch": 3, "at": "q = (1/5, 0, 0)", "equivalent_wavevectors": 2, "frequency_cm-1": 56, "speed_km_per_s": 6.3, "lifetime_ps": 11, "percent_of_heat": 3.9}, {"branch": 2, "at": "q = (0, 0, 1/7)", "equivalent_wavevectors": 2, "frequency_cm-1": 24, "speed_km_per_s": 3.9, "lifetime_ps": 23, "percent_of_heat": 2.1}, {"branch": 2, "at": "q = (0, 1/7, 0)", "equivalent_wavevectors": 2, "frequency_cm-1": 25, "speed_km_per_s": 3.6, "lifetime_ps": 25, "percent_of_heat": 2.0}, {"branch": 1, "at": "q = (1/5, 0, 0)", "equivalent_wavevectors": 2, "frequency_cm-1": 29, "speed_km_per_s": 3.1, "lifetime_ps": 20, "percent_of_heat": 1.7}, {"branch": 2, "at": "q = (1/5, 0, 0)", "equivalent_wavevectors": 2, "frequency_cm-1": 31, "speed_km_per_s": 3.4, "lifetime_ps": 14, "percent_of_heat": 1.5}, {"branch": 1, "at": "q = (0, 1/7, 1/7)", "equivalent_wavevectors": 4, "frequency_cm-1": 31, "speed_km_per_s": 3.1, "lifetime_ps": 14, "percent_of_heat": 1.5}, {"branch": 1, "at": "q = (0, 0, 1/7)", "equivalent_wavevectors": 2, "frequency_cm-1": 22, "speed_km_per_s": 3.3, "lifetime_ps": 22, "percent_of_heat": 1.4}, {"branch": 2, "at": "q = (0, 1/7, 1/7)", "equivalent_wavevectors": 4, "frequency_cm-1": 37, "speed_km_per_s": 3.7, "lifetime_ps": 8.8, "percent_of_heat": 1.3}], "heat_capacity_weighted_anharmonic_linewidth_percent_of_frequency": 3.5, "cubic_forces_at_classical_thermal_displacements_percent_of_harmonic": 13, "four_phonon_percent_of_heat_carrying_phonons_scattering": 20, "tunnelling_percent_of_conductivity": 22}, "measured": ["Measured: thermal conductivity 5 W/(m K) (laser rod material).", "Measured: thermal conductivity 0.047 W/(cm K) (monoclinic, single crystal).", "Measured: thermal conductivity 0.047 W/(cm K), or 4.7 W/(m K) (monoclinic, single crystal)."], "structure": {"cell": {"a": 7.533, "b": 7.35, "c": 7.432, "beta": 91.55}, "sites": [["La", "8f", 0.2369, 0.4646, 0.6957], ["Be", "8f", 0.0306, 0.2175, 0.9696], ["O", "4a", 0, 0, 0], ["O", "4c", 0.25, 0.25, 0], ["O", "4e", 0, 0.7492, 0.25], ["O", "8f", 0.0982, 0.3434, 0.4167]], "relaxed_in": "r²SCAN", "starting_structure": "a calculated one from the Materials Project"}, "ground_state": {"method": "r²SCAN", "program": "dft", "energy_above_hull_meV_per_atom": 10, "magnetic_order": "none"}, "notes_on_the_results": {"notes": ["The conductivity would be 31% higher without four-phonon scattering, and 1% lower in the relaxation-time approximation.", "Our own correction for the longest sound waves, which phono3py's mesh samples poorly, gives 8% of the conductivity.", "The grains' walls are taken to scatter every phonon. The conductivity in grains includes 0.60 W/(m K) of tunnelling, which was calculated again with the walls' scattering added to the modes' widths. The values by axis within one grain include tunnelling.", "Tunnelling isn't calculated again for the mean values without four-phonon scattering and with one isotope of each element, but is held at 0.60 W/(m K).", "By the fitted force constants, the lowest optical mode at Γ is 54 cm⁻¹, with 86% of its kinetic energy on O (42% on O4 and 31% on O1); and the lowest mode of the waves that double the cell, at the zone-boundary point q = (1, 0, 0), is 30 cm⁻¹, with 88% of its kinetic energy on La and 12% on O (10% on O4). Under 40 cm⁻¹ the fit can be off by tens of cm⁻¹, and can hide a weak instability. A mode can be low because its atoms are heavy, so these shares needn't show which atom is held most loosely.", "A separate calculation of its harmonic spectrum, by frozen waves, found no imaginary mode at its own wavevectors."]}, "run_times": {"this_property": ["Drawing of randomly displaced supercells: 2 s on 4 vCPUs (Intel Xeon).", "r²SCAN single point, 54 runs: from 8 s (90 atoms, 4 k-points) to 21 s (90 atoms, 6 k-points) on 16 vCPUs (AMD EPYC), summing to 11 min.", "r²SCAN single point, 28 runs: from 16 s (54 atoms, 6 k-points) to 27 s (72 atoms, 4 k-points) on 4 vCPUs (AMD EPYC), summing to 11 min.", "r²SCAN DFPT permittivity and Born charges with their ground state (18 atoms, 45 k-points, further k-points of its own for the field's response): 11 s on 16 vCPUs (AMD EPYC).", "phono3py and FourPhonon, phonon Boltzmann transport with three-phonon scattering and randomly sampled four-phonon processes, after a fit of force constants to given forces (18 atoms, 490 three-phonon q-points): 11 min on 16 vCPUs (AMD EPYC).", "Together these used 6.6 vCPU-hours."]}}